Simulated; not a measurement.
{"formula": "Y4Ni3Bi8", "space_group": "P-4m2", "property": "electric field gradients and quadrupole couplings", "method": {"name": "r²SCAN+rVV10", "program": "our DFT code", "known_error": "In our tests on 74 crystals, 83 quadrupole couplings of various elements lay typically 10% from the measured ones, and within 25% four times in five, though small ones can be far off."}, "notes": ["The gradients are for atoms at rest. Vzz is the tensor's principal value of largest size. A coupling is the size of eQVzz/h, for the isotope's tabulated quadrupole moment Q (Stone, IAEA, INDC(NDS)-0833, 2021, and for Bi arXiv:2503.19488). A site's number counts its element's sites in the structure's order. The gradients are calculated with harder PAW data than usual, which can change the gradients at elements other than Bi by about a tenth.", "Spin–orbit coupling is left out, which can move the gradients at and beside Bi. In our tests it moved some heavy elements' by next to nothing, and Bi's in Bi₂Se₃ by over half."], "caution": "Some of these results are doubtful; see the notes after them.", "values": {"sites": {"Y1": {"Vzz_1e21_V_per_m2": -2.67, "asymmetry": 0.12}, "Y2": {"Vzz_1e21_V_per_m2": 1.49, "asymmetry": 0.8}, "Ni1": {"Vzz_1e21_V_per_m2": 1.01, "asymmetry": 0.0, "isotope": "61Ni", "quadrupole_coupling_size_MHz": 3.94, "highest_NQR_line_MHz": 1.97}, "Ni2": {"Vzz_1e21_V_per_m2": 1.14, "asymmetry": 0.0, "isotope": "61Ni", "quadrupole_coupling_size_MHz": 4.45, "highest_NQR_line_MHz": 2.22}, "Ni3": {"Vzz_1e21_V_per_m2": 0.64, "asymmetry": 0.0, "isotope": "61Ni", "quadrupole_coupling_size_MHz": 2.49, "highest_NQR_line_MHz": 1.25}, "Bi1": {"Vzz_1e21_V_per_m2": -65.3, "asymmetry": 0.04, "Vzz_axis": "along c", "isotope": "209Bi", "quadrupole_coupling_size_MHz": 666, "highest_NQR_line_MHz": 111}, "Bi2": {"Vzz_1e21_V_per_m2": -68.1, "asymmetry": 0.0, "Vzz_axis": "along c", "isotope": "209Bi", "quadrupole_coupling_size_MHz": 695, "highest_NQR_line_MHz": 116}, "Bi3": {"Vzz_1e21_V_per_m2": 25.0, "asymmetry": 0.06, "Vzz_axis": "along c", "isotope": "209Bi", "quadrupole_coupling_size_MHz": 255, "highest_NQR_line_MHz": 42.6}, "Bi4": {"Vzz_1e21_V_per_m2": 17.2, "asymmetry": 0.02, "Vzz_axis": "along c", "isotope": "209Bi", "quadrupole_coupling_size_MHz": 175, "highest_NQR_line_MHz": 29.2}}}, "structure": {"cell": {"a": 4.475, "c": 18.778}, "sites": [["Y", "2g", 0, 0.5, 0.1143], ["Y", "2g", 0, 0.5, 0.6128], ["Ni", "1a", 0, 0, 0], ["Ni", "1b", 0.5, 0.5, 0], ["Ni", "1c", 0.5, 0.5, 0.5], ["Bi", "2e", 0, 0, 0.2502], ["Bi", "2f", 0.5, 0.5, 0.2513], ["Bi", "2g", 0, 0.5, 0.432], ["Bi", "2g", 0, 0.5, 0.9271]], "relaxed_in": "r²SCAN+rVV10", "starting_structure": "a calculated one, made by putting other elements into a structure from the Materials Project or the Crystallography Open Database and relaxing it with the learned potential PET-OMat"}, "ground_state": {"method": "r²SCAN+rVV10", "program": "our DFT code", "energy_above_hull_meV_per_atom": 40, "magnetic_order": "none"}, "notes_on_the_results": {"notes": ["By Löwdin's projections, Bi1's p orbital along the axis of Vzz holds 1.35 electrons, and the two across it 1.00 each on average; Bi2's p orbital along the axis of Vzz holds 1.35 electrons, and the two across it 1.00 each on average; Bi3's p orbital along the axis of Vzz holds 1.17 electrons, and the two across it 1.26 each on average. These counts move charge from anions to cations, so they compare only between sites with like neighbours, and to about 0.03 electron. In our tests such counts followed large changes of a gradient, but not always those of about 10%.", "The gradient at Ni1, Ni2 and Ni3 is less sure than the known error says. In our repeats of gradients over 0.3 × 10²¹ V/m² that passed our other checks, our DFT code's and VASP's sizes differed by over a quarter at 17 of 48 sites of Ni and 12 of 44 of Ir, against 4% of all others.", "At Y1, Y2, Ni1, Ni2 and Ni3, a coarser mesh of k-points may change the gradient by up to a quarter, or by 0.04 × 10²¹ V/m² where it is small."]}, "run_times": {"this_property": ["Our DFT code, r²SCAN+rVV10 single point with electric field gradients, 2 runs (15 atoms, 800 eV cutoff): 72 s (256 k-points) and 1.8 min (512 k-points) on 16 vCPUs (AMD EPYC).", "Our DFT code, r²SCAN+rVV10 single point (15 atoms, 256 k-points): 55 s on 16 vCPUs (Intel Xeon).", "Together these used 63 vCPU-minutes."]}}